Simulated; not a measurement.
{"formula": "Y2Mo3O12", "space_group": "C2/c", "property": "electric field gradients and quadrupole couplings", "method": {"name": "r²SCAN", "program": "dft", "known_error": "In our tests on 74 crystals, 83 quadrupole couplings of various elements lay typically 10% from the measured ones, and within 25% four times in five, though small ones can be far off."}, "notes": ["The gradients are for atoms at rest. Vzz is the tensor's principal value of largest size. A coupling is the size of eQVzz/h, for the isotope's tabulated quadrupole moment Q (Stone, IAEA, INDC(NDS)-0833, 2021). A site's number counts its element's sites in the structure's order.", "The remaining notes are on the crystal's structure and ground state.", "In a wide-gap oxide of Ti, V, Nb, Ta, Mo or W, the gap in r²SCAN is typically 0 to 15% below the measured edge of absorption, by our tests."], "caution": "Some of these results are doubtful; see the notes after them.", "structure": {"cell": {"a": 7.497, "b": 11.298, "c": 11.361, "beta": 109.1}, "sites": [["Y", "8f", 0.1667, 0.1229, 0.0907], ["Mo", "4e", 0, 0.8707, 0.25], ["Mo", "8f", 0.1487, 0.3886, 0.5598], ["O", "8f", 0.0523, 0.4622, 0.9144], ["O", "8f", 0.0526, 0.2823, 0.4462], ["O", "8f", 0.1282, 0.2079, 0.8907], ["O", "8f", 0.1368, 0.0454, 0.4569], ["O", "8f", 0.17, 0.04, 0.7199], ["O", "8f", 0.2363, 0.3139, 0.704]], "relaxed_in": "r²SCAN", "starting_structure": "a guess, made by putting other elements into another crystal's structure, and relaxing or resizing it with learned potentials"}, "values": {"sites": {"Y": {"Vzz_1e21_V_per_m2": -2.07, "asymmetry": 0.39}, "Mo1": {"Vzz_1e21_V_per_m2": -9.21, "asymmetry": 0.63, "isotope": "95Mo", "quadrupole_coupling_size_MHz": 4.9, "highest_NQR_line_MHz": 1.38}, "Mo2": {"Vzz_1e21_V_per_m2": -11.3, "asymmetry": 0.86, "isotope": "95Mo", "quadrupole_coupling_size_MHz": 6.03, "highest_NQR_line_MHz": 1.63}, "O1": {"Vzz_1e21_V_per_m2": 3.3, "asymmetry": 0.26, "Vzz_axis": "towards a neighbouring Mo", "isotope": "17O", "quadrupole_coupling_size_MHz": 2.04, "highest_NQR_line_MHz": 0.605}, "O2": {"Vzz_1e21_V_per_m2": 2.48, "asymmetry": 0.73, "Vzz_axis": "towards a neighbouring Mo", "isotope": "17O", "quadrupole_coupling_size_MHz": 1.53, "highest_NQR_line_MHz": 0.424}, "O3": {"Vzz_1e21_V_per_m2": 3.39, "asymmetry": 0.89, "Vzz_axis": "towards a neighbouring Mo", "isotope": "17O", "quadrupole_coupling_size_MHz": 2.1, "highest_NQR_line_MHz": 0.566}, "O4": {"Vzz_1e21_V_per_m2": 4.32, "asymmetry": 0.01, "Vzz_axis": "towards a neighbouring Mo", "isotope": "17O", "quadrupole_coupling_size_MHz": 2.68, "highest_NQR_line_MHz": 0.803}, "O5": {"Vzz_1e21_V_per_m2": 2.32, "asymmetry": 0.54, "Vzz_axis": "towards a neighbouring Mo", "isotope": "17O", "quadrupole_coupling_size_MHz": 1.44, "highest_NQR_line_MHz": 0.411}, "O6": {"Vzz_1e21_V_per_m2": 1.22, "asymmetry": 0.2, "Vzz_axis": "at 19° to its shortest bond (to Mo)", "isotope": "17O", "quadrupole_coupling_size_MHz": 0.756, "highest_NQR_line_MHz": 0.225}}}, "ground_state": {"method": "r²SCAN", "program": "dft", "energy_above_hull_meV_per_atom": 0, "magnetic_order": "none"}, "notes_on_the_results": {"notes": ["By Löwdin's projections, O1's p orbital along the axis of Vzz holds 1.54 electrons, and the two across it 1.67 each on average; O3's p orbital along the axis of Vzz holds 1.54 electrons, and the two across it 1.67 each on average; O4's p orbital along the axis of Vzz holds 1.54 electrons, and the two across it 1.69 each on average. These counts move charge from anions to cations, so they compare only between sites with like neighbours, and to about 0.03 electron. In our tests an imbalance of under 0.2 electron followed the gradient poorly.", "Where the asymmetry is near 1, Vzz's sign and axis say little."]}, "run_times": {"this_property": ["r²SCAN single point with electric field gradients (34 atoms, 96 k-points): 16 s on 16 vCPUs (AMD EPYC).", "r²SCAN single point (34 atoms, 96 k-points): 17 s on 16 vCPUs (AMD EPYC).", "Together these used 8.8 vCPU-minutes."]}}